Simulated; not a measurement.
{"formula": "Ba3IrO6", "space_group": "C2/m", "property": "orbital make-up of the electronic states", "method": {"name": "r²SCAN, with Löwdin's projections of the states", "program": "our DFT code", "known_error": "In our tests on 61 crystals, our DFT code and VASP agreed within 0.05 eV on a centre and 1 point on a share nine times in ten, but another choice of orbitals often changes a share by 10 to 60% of itself, and typically moves a centre by 0.1 eV, or by 0.3 for an early metal's d and 0.7 for a metal's p."}, "notes": ["Our DFT code projects the states on free atoms' orbitals, made orthogonal by Löwdin's method, and our own script averages over energy, so counts and shares are approximate.", "A shell's centre is the mean energy of the middle 80% of its filled states, over all its element's atoms, and its marks are the means around their 10% and 90% points. Its count includes its share of the bonds, so a formally empty shell has one too.", "What a shell has below the lowest energy that is counted, as in the 2s bands of N, O and F, is left out, so its count can be short.", "Energies are from the valence-band top, and states are counted down to −12 eV, or −17 for Ba 5p. A shell may have gaps between its marks, so its centre is a mean and needn't be a level. Weight in a distant band can pull a mark far out, and the centre too.", "The shares of the highest filled and the lowest empty state are means over any states that are degenerate with them. Those within 0.3 eV can differ, since a flatter band nearby can outweigh that state.", "The rest of the states lies in shells that aren't named, such as most elements' outer s, or in no orbital, as between the atoms. Most metals' empty p shells aren't projected on, so their neighbours' counts and shares take in part of that weight.", "The empty d shell of Ba is projected on for the shares, and not for the counts.", "The d shell of Ba is wide enough to take in part of the neighbours' states, so its weight in the filled states can be too high.", "These states are calculated without spin–orbit coupling, which would split Ba 5p and Ir 5d.", "The remaining notes are on the crystal's structure and ground state.", "With spin–orbit coupling a gap in r²SCAN is usually too narrow, so it needn't be nearer the real one than the gap without.", "The magnetic orders were compared without spin–orbit coupling, which is strong on Ir, and can change which is lowest.", "r²SCAN can choose the wrong magnetic order, or give one to a crystal that really has none."], "caution": "The crystal's structure or ground state is in some doubt; see the notes after the results.", "values": {"filled_shells": {"Ba 5p": {"electrons_per_atom": 5.8, "centre_eV": -11.41, "lower_mark_eV": -11.8, "upper_mark_eV": -10.1}, "Ir 5d": {"electrons_per_atom": 6.0, "centre_eV": -4.85, "lower_mark_eV": -6.0, "upper_mark_eV": -0.3}, "O 2p": {"electrons_per_atom": 5.1, "centre_eV": -2.41, "lower_mark_eV": -5.5, "upper_mark_eV": -0.8}}, "shares_within_0.3_eV_of_the_valence_band_top_percent": {"O 2p": 56, "Ir 5d": 35, "Ba 5d": 6, "the rest": 4}, "shares_within_0.3_eV_of_the_conduction_band_bottom_percent": {"Ir 5d": 50, "O 2p": 36, "Ba 5d": 10, "the rest": 3}, "shares_of_the_highest_filled_state_percent": {"O 2p": 62, "Ir 5d": 32, "Ba 5d": 3, "the rest": 3}, "shares_of_the_lowest_empty_state_percent": {"Ir 5d": 51, "O 2p": 29, "Ba 5d": 16, "the rest": 4}}, "structure": {"cell": {"a": 10.491, "b": 6.074, "c": 6.325, "beta": 123.43}, "sites": [["Ba", "2a", 0, 0, 0], ["Ba", "4i", 0.2413, 0, 0.727], ["Ir", "2d", 0, 0.5, 0.5], ["O", "4i", 0.2924, 0, 0.2045], ["O", "8j", 0.054, 0.2756, 0.3451]], "relaxed_in": "r²SCAN", "starting_structure": "a calculated one from the Open Quantum Materials Database"}, "ground_state": {"method": "r²SCAN", "program": "our DFT code", "energy_above_hull_meV_per_atom": 0, "magnetic_order": "antiferromagnetic"}, "notes_on_the_results": {"notes": ["The highest energy at which Ba 5p holds most of the states is −10.72 eV, and the next band begins 4.50 eV above that.", "The remaining notes are on the crystal's structure and ground state.", "Without a U, the gap in r²SCAN of a compound with moments on an open d shell can be several times too narrow."]}, "run_times": {"this_property": ["Our DFT code, r²SCAN single point with density of states, 2 runs (20 atoms, 100 k-points, 567-point k-mesh for the density of states, spin-polarised): 1.9 to 2.0 min each on 16 vCPUs.", "Of these, the runs added for the analysis of the shells used 31 vCPU-minutes.", "Of these, the runs added for the analysis of the band edges used 31 vCPU-minutes."]}}